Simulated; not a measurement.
{"formula": "CsRbLi4Sb2", "space_group": "Pmm2", "property": "spin–orbit splittings at the band edges", "method": {"name": "r²SCAN with spin–orbit coupling", "program": "dft", "known_error": "In our tests on 11 semiconductors with no atom heavier than tellurium, r²SCAN's split-off energies were typically 5% under the measured ones (in Carrier and Wei, arXiv:cond-mat/0403409), while its gaps are usually too narrow, and its spin splittings have had only one test against measurement (Sakano et al., arXiv:1205.3005)."}, "notes": ["The bands, and so the gap, were made self-consistent with spin–orbit coupling, with no atom moved.", "The remaining notes are on the crystal's structure and ground state.", "Without spin–orbit coupling, a narrow gap in r²SCAN+rVV10 of a compound of Sb, Te, Hg or Tl can be too wide as well as too narrow."], "values": {"r²SCAN_gap_without_the_coupling_eV": 1.22, "r²SCAN_gap_with_the_coupling_eV": 1.17, "valence_top_at": "Γ", "conduction_bottom_at": "Γ", "valence_spin_splitting_meV": 0, "valence_spin_splitting_coefficient_α_eV_Å": "under 0.05", "conduction_spin_splitting_meV": 0, "conduction_spin_splitting_coefficient_α_eV_Å": 0.09}, "structure": {"cell": {"a": 4.785, "b": 7.405, "c": 6.848}, "sites": [["Cs", "1a", 0, 0, 0], ["Rb", "1d", 0.5, 0.5, 0.2075], ["Li", "2g", 0, 0.1892, 0.5175], ["Li", "2h", 0.5, 0.3119, 0.6888], ["Sb", "1b", 0, 0.5, 0.751], ["Sb", "1c", 0.5, 0, 0.4593]], "relaxed_in": "r²SCAN+rVV10", "starting_structure": "a calculated one from the Open Quantum Materials Database"}, "ground_state": {"method": "r²SCAN+rVV10", "program": "dft", "energy_above_hull_meV_per_atom": 3, "magnetic_order": "none"}, "notes_on_the_results": {"notes": ["Without the coupling, neither edge is a threefold level that lies clear of the other bands, so no split-off energy is given.", "Spins at the valence edge: the band's two branches lie within 1 meV of each other. Near Γ they have no splitting that is linear in k, or one with a coefficient under 0.05 eV Å. The fit gives about 0.028, which is too small to be resolved here.", "Spins at the conduction edge: the band's two branches lie within 1 meV of each other. Near Γ they part by 2αk, with a linear coefficient α of 0.09 eV Å along [0 1 0], 0.06 along [1 0 0], and next to nothing at right angles to both. The spins circle round the point at right angles to k, in Rashba's pattern. Their component along any one axis makes up at most 72% of their squared length, with each direction of k weighted by its splitting squared. Rashba's pattern makes up 95% of the spins' squared length, with the same weights."]}, "run_times": {"this_property": ["r²SCAN single point, 2 runs (8 atoms): 12 s (54 k-points) and 16 s (160 k-points) on 4 vCPUs (Intel Xeon).", "r²SCAN single point with band energies, 2 runs (8 atoms, 54 k-points): 13 s (bands at 16 k-points) and 27 s (bands at 78 k-points) on 4 vCPUs (Intel Xeon).", "r²SCAN+SOC single point with band energies (8 atoms, 54 k-points, with a search for the band edges over many further k-points): 14 s on 16 vCPUs (AMD EPYC).", "Together these used 8.3 vCPU-minutes."]}}